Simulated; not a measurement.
{"formula": "Zn3Fe2Al4O12", "space_group": "C2/m", "property": "band gap and magnetic moments under pressure", "method": {"name": "r²SCAN+U (U = 2.5 eV on Fe), from cells of slightly less and more volume with the shape and atoms relaxed, at 0 K", "program": "dft", "known_error": "In our tests of r²SCAN on nine mostly stiff crystals without moments, the gap's dE/d ln V was on average 1.0 eV from the measured one and its dE/dP 7 meV per GPa, though a soft crystal's error per GPa can be many times that, and those tests say nothing of a magnet's slopes."}, "notes": ["The remaining notes are on the crystal's structure and ground state.", "In our tests on oxides, the gap in r²SCAN with a U missed measured ones by 0.5 eV on average, and was about as often too wide as too narrow.", "r²SCAN+U can choose the wrong magnetic order, or give one to a crystal that really has none."], "structure": {"cell": {"a": 19.255, "b": 5.76, "c": 8.216, "beta": 114.58}, "sites": [["Zn", "4i", 0.0836, 0, 0.7118], ["Zn", "4i", 0.2488, 0, 0.6243], ["Zn", "4i", 0.4162, 0, 0.0407], ["Fe", "2a", 0, 0, 0], ["Fe", "2d", 0, 0.5, 0.5], ["Fe", "4i", 0.332, 0, 0.3339], ["Al", "4e", 0.25, 0.25, 0], ["Al", "4i", 0.1668, 0, 0.1647], ["Al", "8j", 0.0849, 0.2492, 0.3316], ["O", "4i", 0.0119, 0, 0.2554], ["O", "4i", 0.1586, 0, 0.3911], ["O", "4i", 0.1761, 0, 0.9394], ["O", "4i", 0.3223, 0, 0.0795], ["O", "4i", 0.3436, 0, 0.5896], ["O", "4i", 0.4887, 0, 0.736], ["O", "8j", 0.0843, 0.2637, 0.5631], ["O", "8j", 0.0875, 0.2257, 0.1024], ["O", "8j", 0.2458, 0.2279, 0.2278]], "relaxed_in": "r²SCAN+U (U = 2.5 eV on Fe)", "starting_structure": "a guess, made by putting other elements into another crystal's structure, and relaxing or resizing it with learned potentials"}, "values": {"gap_slope_with_pressure_meV_per_GPa": -6.5, "gap_slope_with_log_volume_eV": 1.3, "least_direct_gap_slope_with_log_volume_eV": null, "log_moment_slope_with_log_volume": 0.03, "hydrostatic_bulk_modulus_GPa": 201}, "ground_state": {"method": "r²SCAN+U", "program": "dft", "energy_above_hull_meV_per_atom": 11, "band_gap_eV": 2.43, "magnetic_order": "antiferromagnetic"}, "notes_on_the_results": {"notes": ["With 2% less and more volume (steps of 0.02 in ln V), and the shape and atoms relaxed, in the same magnetic order, the pressure changes by +4.19 and −3.85 GPa, which is a bulk modulus of 201 GPa. Each 1% of volume changes a by 0.33%, b by 0.36% and c by 0.32%, and the angles too.", "The r²SCAN+U gap changes by −28 meV when squeezed and by +24 meV when stretched, so dE/d ln V is 1.30 eV and dE/dP is −6.5 meV per GPa.", "The least direct gap is given no slope, since the cell folds the bands of a smaller one.", "The integral of the spin density's size, which is 0.47 μB per atom, changes by −0.06% when squeezed and by +0.06% when stretched, so d ln m/d ln V is 0.03."]}, "run_times": {"this_property": ["r²SCAN+U relaxation in a fixed cell, 7 runs (84 atoms, 54 k-points, spin-polarised): from 2.8 min (2 steps) to 3.8 min (4 steps) on 16 vCPUs (AMD EPYC), summing to 23 min.", "r²SCAN+U single point with band energies, 3 runs (84 atoms, 54 k-points, bands at 27 k-points, spin-polarised): 2.6 to 2.8 min each on 16 vCPUs (AMD EPYC), summing to 8.2 min.", "Together these used 8.4 vCPU-hours."]}}